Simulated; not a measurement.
{"formula": "Ca8Fe5W3O24", "space_group": "P-1", "property": "relaxed structure and formation energy", "method": {"name": "r²SCAN+U (U = 2.5 eV on Fe and 3 eV on W)", "program": "dft", "known_error": "On oxides and halides with a U in our tests, it missed measured formation enthalpies by 0.03 eV per atom and volumes by 1% on average. Its competing phases and elements may have used any of our builds. Put on one zero, their energies agreed within 0.13 meV per atom in nine of ten, but about one magnetic run in fifty ended in another state."}, "notes": ["A learned potential took the relaxation's first steps, and DFT finished it. No distortion of lower symmetry was looked for, except any that an order of spins or orbitals brings, so the crystal may be unstable against one.", "The values with spin–orbit coupling rest on a further run, with no atom moved and the spins started along c. All the others leave it out.", "The hull is built from a list of measured and predicted phases of these elements, in the same method. Most of those were relaxed by a learned potential and then loosely by DFT, which in a few left the potential's cell as it was.", "The energies of the metals with a U, and of O₂, F₂ and Cl₂, each have a shift that is fitted to measured formation enthalpies.", "A label such as Ca1 counts that element's sites, in the structure's order.", "The formation energy is relative to fcc Ca, Fe's fitted energy, W's fitted energy and O₂'s fitted energy.", "The formation energy isn't corrected for spin–orbit coupling.", "r²SCAN+U can choose the wrong magnetic order, or give one to a crystal that really has none."], "caution": "Some of these results are doubtful; see the notes after them.", "values": {"formation_energy_eV_per_atom": -2.617, "energy_above_hull_meV_per_atom": 11, "band_gap_eV": 0.0, "states_at_fermi_level_per_eV_per_atom": 0.11, "unenhanced_sommerfeld_coefficient_mJ_per_K2_per_mol_of_atoms": 0.26, "density_g_per_cm3": 5.53, "volume_Å3_per_atom": 11.54, "magnetic_order": "ferrimagnetic", "kind_of_order_is_decided_in_this_method": true, "net_moment_μB_per_formula_unit": 14.0, "band_gap_with_spin_orbit_eV": 0.0, "states_at_fermi_level_with_spin_orbit_per_eV_per_atom": 0.11, "dimensions_of_bonding": 3, "is_polar": false, "nearest_neighbours_Å": {"W–O": 1.91, "Fe–O": 1.94, "Ca–O": 2.27}, "neighbours": {"Ca1": "10 O (8 at 2.32 to 2.73 and 2 at 3.08 to 3.16 Å) [1 more O at 3.29 Å]", "Ca2 and Ca4": "8 O at 2.27 to 2.77 Å [more O from 3.15 Å]", "Ca3": "9 O at 2.30 to 2.94 Å [1 more O at 3.27 Å]", "Fe1, Fe2 and Fe3": "6 O at 1.94 to 2.09 Å [FeO₆ octahedron]", "Fe4": "6 O at 1.94 to 2.11 Å [FeO₆ octahedron, angles 86 to 93°]", "W1 and W2": "6 O at 1.91 to 1.93 Å [WO₆ octahedron]", "O1, O4, O6, O9, O11 and O12": "1 W at 1.91 to 1.93 Å, 1 Fe at 2.07 to 2.11 Å and 3 Ca at 2.34 to 2.79 Å", "O2 and O7": "2 Fe at 1.94 to 2.04 Å (153 to 154° apart) and 3 Ca at 2.30 to 2.59 Å", "O3": "2 Fe at 1.94 and 2.00 Å (156° apart) and 4 Ca (2 at 2.27 to 2.34 and 2 at 2.94 to 3.08 Å)", "O5, O8 and O10": "1 W at 1.91 to 1.93 Å, 1 Fe at 2.05 to 2.07 Å (W–O–Fe 148 to 150°) and 2 Ca at 2.32 to 2.49 Å"}, "shortest_distances_of_other_pairs_Å": {"Ca–Fe": 3.01, "Ca–W": 3.21, "Ca–Ca": 3.6, "Fe–W": 3.83, "Fe–Fe": 3.86}, "lowest_mixture_of_other_formulas": [{"formula": "Ca3WO6", "space_group": "R-3", "share_of_atoms": 0.625, "formation_energy_eV_per_atom": -3.064, "structure_is_from": "the Materials Project"}, {"formula": "Fe3O4", "space_group": "Imma", "share_of_atoms": 0.175, "formation_energy_eV_per_atom": -1.65, "structure_is_from": "the Materials Project"}, {"formula": "Fe2O3", "space_group": "R-3c", "share_of_atoms": 0.125, "formation_energy_eV_per_atom": -1.703, "structure_is_from": "the Materials Project"}, {"formula": "CaWO4", "space_group": "I4_1/a", "share_of_atoms": 0.075, "formation_energy_eV_per_atom": -2.815, "structure_is_from": "the Materials Project"}], "energy_above_that_mixture_meV_per_atom": 11}, "structure": {"cell": {"a": 7.748, "b": 7.752, "c": 9.385, "alpha": 113.61, "beta": 113.61, "gamma": 91.52}, "sites": [["Ca", "2i", 0.1381, 0.6055, 0.7544], ["Ca", "2i", 0.1474, 0.1016, 0.7617], ["Ca", "2i", 0.3293, 0.378, 0.2418], ["Ca", "2i", 0.3409, 0.9132, 0.2405], ["Fe", "1a", 0, 0, 0], ["Fe", "1c", 0, 0.5, 0], ["Fe", "1d", 0.5, 0, 0], ["Fe", "2i", 0.2485, 0.2514, 0.5019], ["W", "1e", 0.5, 0.5, 0], ["W", "2i", 0.2512, 0.7534, 0.4997], ["O", "2i", 0.0131, 0.2284, 0.5547], ["O", "2i", 0.021, 0.7246, 0.9597], ["O", "2i", 0.0985, 0.0835, 0.2554], ["O", "2i", 0.1823, 0.4922, 0.4605], ["O", "2i", 0.1887, 0.6609, 0.258], ["O", "2i", 0.236, 0.434, 0.9536], ["O", "2i", 0.2779, 0.0639, 0.041], ["O", "2i", 0.3135, 0.841, 0.7417], ["O", "2i", 0.3222, 0.016, 0.5496], ["O", "2i", 0.4133, 0.445, 0.7614], ["O", "2i", 0.4804, 0.7633, 0.0513], ["O", "2i", 0.4905, 0.2749, 0.4556]], "relaxed_in": "r²SCAN+U (U = 2.5 eV on Fe and 3 eV on W)", "before_relaxation": {"source": "a calculated one from the Materials Project", "space_group": "P-1", "cell": {"a": 7.855, "b": 7.865, "c": 9.509, "alpha": 113.57, "beta": 113.68, "gamma": 91.55}, "sites": [["Ca", "2i", 0.1375, 0.6049, 0.7532], ["Ca", "2i", 0.1475, 0.1023, 0.7619], ["Ca", "2i", 0.3301, 0.377, 0.2385], ["Ca", "2i", 0.34, 0.9116, 0.2392], ["Fe", "1a", 0, 0, 0], ["Fe", "1c", 0, 0.5, 0], ["Fe", "1d", 0.5, 0, 0], ["Fe", "2i", 0.2486, 0.2497, 0.5005], ["W", "1e", 0.5, 0.5, 0], ["W", "2i", 0.2519, 0.7526, 0.4998], ["O", "2i", 0.0133, 0.2288, 0.5542], ["O", "2i", 0.0198, 0.7209, 0.9542], ["O", "2i", 0.098, 0.0739, 0.2528], ["O", "2i", 0.1823, 0.4899, 0.4593], ["O", "2i", 0.1895, 0.6605, 0.257], ["O", "2i", 0.236, 0.4316, 0.9561], ["O", "2i", 0.2783, 0.0643, 0.0414], ["O", "2i", 0.3129, 0.8418, 0.7432], ["O", "2i", 0.3236, 0.0158, 0.5497], ["O", "2i", 0.4094, 0.4416, 0.7589], ["O", "2i", 0.4771, 0.7627, 0.0486], ["O", "2i", 0.4879, 0.2749, 0.453]]}}, "notes_on_the_results": {"notes": ["The states at the Fermi level are averaged over about 0.1 eV. Its bands overlap so little that this average may be what gives it most of them, so they and the Sommerfeld coefficient are only rough.", "Through its 8 to 10 O, each Ca shares faces with 0 to 2 Ca, 1 to 3 Fe and 0 to 2 W, edges with 2 to 5 Ca, 1 to 3 Fe and 1 to 2 W, and corners with 6 to 8 Ca, 0 to 1 Fe and 0 to 1 W. Through its 6 O, each Fe shares faces with 2 to 4 Ca, edges with 2 to 4 Ca, and corners with 0 to 2 Ca, 1 to 6 Fe (Fe–O–Fe 153 to 156°) and 0 to 5 W. Through its 6 O, W1 shares faces with 2 Ca, edges with 4 Ca, and corners with 2 Ca and 6 Fe. Through its 6 O, W2 shares faces with 3 Ca, edges with 3 Ca, and corners with 2 Ca and 6 Fe.", "The Ca₃WO₆ in the mixture lies 8 meV per atom below a measured form, which is in space group P2_1/c (COD 1563081).", "No other structure of this formula was found to lie lower.", "Occupations of the d shells' natural orbitals, out of 1 for each spin, with U = 2.5 eV on Fe and 3 eV on W: Fe1, majority 1.00 × 3, 0.98 × 2 and minority 0.28, 0.27, 0.10 × 2, 0.09; Fe2, majority 1.00 × 3, 0.99, 0.98 and minority 0.29, 0.20, 0.13, 0.12, 0.07; Fe3, majority 1.00 × 3, 0.99, 0.98 and minority 0.29, 0.20, 0.12 × 2, 0.08; Fe4, majority 1.00 × 3, 0.99 × 2 and minority 0.51, 0.21, 0.13, 0.07 × 2. Other sites are left out.", "The electrons with a U may settle in several states, and this is the lowest that a search found in this cell.", "It has no gap, as the valence and conduction bands overlap, by at least 0.08 eV.", "With spin–orbit coupling it has no gap, as the valence and conduction bands, of both spins together, overlap by at least 0.08 eV. Without it there is none, as they overlap by at least 0.08 eV. The two overlaps come from different k-points, so a change in them needn't all be the coupling's.", "The crystal comes out as a metal with its U, which suits insulators: a U favours moments, and an order of charges or orbitals that would open a gap can be missed."]}, "run_times": {"relaxation_and_ground_state": ["The learned potential PET-OMat, first guess at the structure, which DFT may not use (40 atoms): 10 s on 4 vCPUs (AMD EPYC).", "r²SCAN+U single point (40 atoms, 3×3×3 k-mesh, spin-polarised): 4 s on one H100 GPU.", "r²SCAN+U single point, 2 runs (40 atoms, spin-polarised): 30 s (3×3×3 k-mesh) and 3.5 min (240 k-points) on 16 vCPUs.", "r²SCAN+U single point (40 atoms, 3×3×3 k-mesh, spin-polarised): 57 s on 4 vCPUs (AMD EPYC 9R45).", "r²SCAN+U search for the lowest filling of the orbitals, 2 runs (40 atoms, 8 k-points, spin-polarised, light settings): 34 s to 5.0 min each on 16 vCPUs (AMD EPYC).", "r²SCAN+U relaxation (40 atoms, 100 k-points, spin-polarised, 9 steps): 14 s on one H100 GPU.", "r²SCAN+U single point, 24 runs: from 15 s (40 atoms, 12 k-points, spin-polarised, light settings) to 3.6 min (40 atoms, 240 k-points, spin-polarised) on 16 vCPUs (AMD EPYC), summing to 34 min.", "r²SCAN+U relaxation (40 atoms, 100 k-points, spin-polarised, 7 steps): 2.8 min on 16 vCPUs (AMD EPYC).", "r²SCAN+U single point with band energies, 5 runs (40 atoms, 240 k-points, spin-polarised): from 1.8 min (bands at 39 k-points) to 4.3 min (bands at 340 k-points) on 16 vCPUs (AMD EPYC), summing to 14 min.", "r²SCAN+U single point with density of states (40 atoms, 45 k-points, 360-point k-mesh for the density of states, spin-polarised): 88 s on 16 vCPUs (AMD EPYC).", "r²SCAN+U+SOC single point with density of states (40 atoms, 45 k-points, 360-point k-mesh for the density of states): 7.6 min on 16 vCPUs (AMD EPYC).", "r²SCAN+U+SOC single point with band energies (40 atoms, 45 k-points, bands at 17 k-points): 2.2 min on 16 vCPUs (AMD EPYC).", "Together these used 19 vCPU-hours and 17 s of an H100."]}}